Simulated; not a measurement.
{"formula": "Na2YSbSe4", "space_group": "P2/m", "property": "electric field gradients and quadrupole couplings", "method": {"name": "r²SCAN+rVV10", "program": "dft", "known_error": "In our tests on 74 crystals, 83 quadrupole couplings of various elements lay typically 10% from the measured ones, and within 25% four times in five, though small ones can be far off."}, "notes": ["The gradients are for atoms at rest. Vzz is the tensor's principal value of largest size. A coupling is the size of eQVzz/h, for the isotope's tabulated quadrupole moment Q (Stone, IAEA, INDC(NDS)-0833, 2021). A site's number counts its element's sites in the structure's order.", "Spin–orbit coupling is left out, which can move the gradients at and beside Sb. In our tests it moved some heavy elements' by next to nothing, and Bi's in Bi₂Se₃ by over half.", "The remaining notes are on the crystal's structure and ground state.", "The gap in r²SCAN+rVV10 is typically 20 to 30% too narrow, by our tests."], "values": {"sites": {"Na1": {"Vzz_1e21_V_per_m2": -0.122, "asymmetry": 0.01, "isotope": "23Na", "quadrupole_coupling_size_MHz": 0.306, "highest_NQR_line_MHz": 0.153}, "Na2": {"Vzz_1e21_V_per_m2": -0.094, "asymmetry": 0.14, "isotope": "23Na", "quadrupole_coupling_size_MHz": 0.235, "highest_NQR_line_MHz": 0.118}, "Y": {"Vzz_1e21_V_per_m2": 1.0, "asymmetry": 0.09}, "Sb": {"Vzz_1e21_V_per_m2": 1.72, "asymmetry": 0.33, "Vzz_axis": "at 43° to its shortest bond (to Se)", "isotope": "121Sb", "quadrupole_coupling_size_MHz": 22.6, "highest_NQR_line_MHz": 6.63}, "Se1": {"Vzz_1e21_V_per_m2": 14.9, "asymmetry": 0.0}, "Se2": {"Vzz_1e21_V_per_m2": -15.2, "asymmetry": 0.03}}}, "structure": {"cell": {"a": 7.165, "b": 4.105, "c": 7.27, "beta": 108.95}, "sites": [["Na", "1a", 0, 0, 0], ["Na", "1e", 0.5, 0.5, 0], ["Y", "1f", 0, 0.5, 0.5], ["Sb", "1g", 0.5, 0, 0.5], ["Se", "2m", 0.244, 0, 0.7328], ["Se", "2n", 0.2537, 0.5, 0.2652]], "relaxed_in": "r²SCAN+rVV10", "starting_structure": "a calculated one from the Alexandria database"}, "ground_state": {"method": "r²SCAN+rVV10", "program": "dft", "energy_above_hull_meV_per_atom": 12, "magnetic_order": "none"}, "notes_on_the_results": {"notes": ["By Löwdin's projections, Sb's p orbital along the axis of Vzz holds 0.76 electrons, and the two across it 0.78 each on average. These counts move charge from anions to cations, so they compare only between sites with like neighbours, and to about 0.03 electron. In our tests an imbalance of under 0.2 electron followed the gradient poorly."]}, "run_times": {"this_property": ["r²SCAN+rVV10 single point with electric field gradients (8 atoms, 200 k-points): 32 s on 4 vCPUs (Intel Xeon).", "r²SCAN+rVV10 single point (8 atoms, 200 k-points): 60 s on 4 vCPUs (Intel Xeon).", "Together these used 6.1 vCPU-minutes."]}}